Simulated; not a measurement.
{"formula": "C12H6N2O4Pb", "space_group": "Pmn2_1", "property": "second-order optical susceptibility", "method": {"name": "r²SCAN perturbation theory to third order, for the electrons at low frequency with the ions held, on the structure from r²SCAN+rVV10", "program": "The DFT code, with our own scripts for the figures over directions", "known_error": "In our tests on 17 crystals with gaps over 1.5 eV in r²SCAN, a main entry was typically 15% from the one measured with infrared light and at worst 3 times it, in NaNO₂, and small entries were far rougher."}, "notes": ["The response has local fields but no excitons, and keeps r²SCAN's own gap, which is about 2.3 eV on its k-mesh, though a mesh can miss the band edges.", "d is half of χ⁽²⁾, in Voigt's notation with x, y and z along a, b and c. Symmetry, and Kleinman's at low frequency, gives the entries that aren't listed, and all change sign in the inverted crystal.", "A powder's d is Kurtz and Perry's root mean square over orientations, which ignores phase matching. The largest d is a size, without its sign.", "Miller's ratio is the powder's d over the cube of the mean linear susceptibility.", "The groups that contain hydrogen are held in one orientation here. In a real crystal such groups often turn or are disordered, which can average their share of the effect away.", "Where a cation has a lone pair, as Pb, Bi and Sn can, r²SCAN can greatly overstate the polar distortion, as it did in PbTiO₃ and Sn₂P₂S₆.", "The tests that give the known error had no compound of Pb.", "The values leave out spin–orbit coupling.", "The remaining notes are on the crystal's structure and ground state.", "The gap in r²SCAN+rVV10 is typically 20 to 30% too narrow, by our tests."], "caution": "The crystal's structure or ground state is in some doubt; see the notes after the results.", "structure": {"cell": {"a": 14.695, "b": 3.862, "c": 9.051}, "sites": [["Pb", "2a", 0, 0.3403, -0.0239], ["C", "4b", 0.0501, 0.1659, 0.3469], ["C", "4b", 0.0999, 1.03, 0.4644], ["C", "4b", 0.164, 0.6849, 0.8513], ["C", "4b", 0.181, 0.3622, 0.2344], ["C", "4b", 0.1933, 0.0681, 0.4646], ["C", "4b", 0.2358, 0.2419, 0.3492], ["O", "4b", 0.1196, 0.805, 0.9626], ["O", "4b", 0.1298, 0.501, 0.7532], ["N", "4b", 0.0912, 0.3227, 0.2318], ["H", "4b", 0.0676, 0.9009, 0.5565], ["H", "4b", 0.2108, 0.5017, 0.1426], ["H", "4b", 0.2332, -0.0284, 0.5559]], "relaxed_in": "r²SCAN+rVV10", "starting_structure": "a measured one from the Crystallography Open Database"}, "values": {"powder_d_pm_per_V": 2.14, "largest_d_with_pump_and_harmonic_polarised_alike_pm_per_V": 3.92, "light_polarised_for_that_d": "along c", "d_pm_per_V": {"d33": 3.92, "d31": -2.35, "d32": -1.49}, "refractive_indices_for_light_polarised": {"along a": 2.256, "along b": 1.647, "along c": 1.823}, "miller_ratio_pm_per_V": 0.108}, "ground_state": {"method": "r²SCAN+rVV10", "program": "dft", "energy_above_hull_meV_per_atom": 209, "magnetic_order": "none"}, "notes_on_the_results": {"notes": ["The remaining notes are on the crystal's structure and ground state.", "The crystal's relaxation moved far from the starting structure.", "Its volume ends 12% smaller and its cell's c ends 11% shorter than in the measured structure from which it began, which is beyond the usual error."]}, "run_times": {"this_property": ["r²SCAN DFPT Raman tensors and χ⁽²⁾ with their ground state (50 atoms, 36 k-points, 96-point k-mesh for the density and further k-points of its own for the field's response): 6.0 min on 16 vCPUs (Intel Xeon)."]}}